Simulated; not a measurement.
{"formula": "RbUGeO5", "space_group": "C2/c", "property": "refractive index and optical absorption", "method": {"name": "r²SCAN+U by independent particles, moved to HSE06's gap, without excitons, local fields, phonons or spin–orbit coupling", "program": "dft", "known_error": "We have no test on magnets, and in our tests on 54 other crystals with direct gaps over 1.2 eV, it missed the refractive index measured below the gap by 3% on average."}, "notes": ["In a magnet one shift for all transitions is crude, and those within an ion's own shell, which colour many such crystals, are missing. With uranium, spin–orbit coupling could lower the edge by anything from almost nothing to about 1.2 eV, and no value from this spectrum is corrected for that. If p, d or f levels of uranium form a band edge, spin–orbit coupling mixes them, which can brighten a weak or forbidden transition, though not one that parity forbids, and can shrink the spread between polarisations. r²SCAN+U misplaces the f levels of uranium, so the transitions from or to them are unreliable.", "Spin–orbit coupling, which is left out, splits a partly filled f shell, and may change the gap and this spectrum markedly.", "The onsets share the error of HSE06's gap. We have no test on such magnets, and in our tests on four magnetic dioxides of actinides HSE06 missed the measured gap by 0.3 eV on average.", "Coordinates of k are in the reciprocal axes of the conventional cell.", "The remaining notes are on the crystal's structure and ground state.", "The ground state's moments on uranium are the spins alone, without the orbital moments that spin–orbit coupling brings. The real moments on uranium, and their order, may be quite different, or they may vanish.", "In our tests on UO₂, CeO₂ and CeF₃, the gap in r²SCAN+U was about 1 to 3 eV too narrow (against the measured gaps in Chen and Kaltsoyannis, J. Phys. Chem. C 126, 11426, 2022; Lukens et al., Chemical Science, 2023; and Itoh et al., Journal of Luminescence, 2009).", "With spin–orbit coupling a gap in r²SCAN+U is usually too narrow, so it needn't be nearer the real one than the gap without.", "r²SCAN+U can choose the wrong magnetic order, or give one to a crystal that really has none."], "values": {"refractive_index_at_long_wavelengths": 1.84, "electronic_permittivity": 3.38, "refractive_index_at_589_nm": 1.87, "refractive_index_at_589_nm_by_polarisation": {"at 15° from a": 1.84, "along b": 1.87, "at 11° from c": 1.91}, "birefringence_at_long_wavelengths": 0.068, "birefringence_at_589_nm": 0.073, "abbe_number": 34, "onset_of_direct_absorption_at_1_per_μm_eV": 5.08, "onset_above_band_gap_eV": 1.22, "onset_of_direct_absorption_at_10_per_μm_eV": 5.38, "direct_absorption_at_589_nm_per_μm": 0, "efficiency_of_an_ideal_solar_cell_0.5_μm_thick_by_direct_absorption_percent": 0.0}, "structure": {"cell": {"a": 7.438, "b": 9.825, "c": 8.009, "beta": 115.47}, "sites": [["Rb", "4e", 0, 0.3344, 0.25], ["U", "4a", 0, 0, 0], ["Ge", "4e", 0, 0.6895, 0.25], ["O", "4e", 0, 0.0593, 0.25], ["O", "8f", 0.0816, 0.2052, 0.617], ["O", "8f", 0.1955, 0.4187, 0.8923]], "relaxed_in": "r²SCAN+U (U = 1 eV on uranium)", "starting_structure": "a calculated one from the Alexandria database"}, "ground_state": {"method": "r²SCAN+U", "program": "dft", "energy_above_hull_meV_per_atom": 32, "magnetic_order": "antiferromagnetic"}, "notes_on_the_results": {"notes": ["Every transition is moved up by 1.41 eV, which makes the least direct gap 3.86 eV, as in HSE06. That is also its band gap.", "The transition across r²SCAN+U's least direct gap, at the zone-boundary point k = (0.5, 0.5, 0), is forbidden or nearly so: its Kane energy 2|p|²/m is under 0.01 eV. No transition at that point up to 3.0 eV higher has a mean Kane energy of 1 eV.", "Direct absorption that is under 1 per μm, but can still matter in a thick piece, begins at the least direct gap of 3.86 eV.", "Some polarisation reaches 1 per μm at 5.01 eV, and at 5.16 eV all of them do, a spread of 0.15 eV. The first polarisation lies at 9° from c and the last along b, 90° apart.", "Up to 11 eV, the mean ε₂, smoothed by 0.1 eV, has peaks of 2.9 at 5.8 eV and 3.4 at 9.2 eV."]}, "run_times": {"this_property": ["HSE06 single point with band energies, 2 runs (16 atoms, 30 k-points, spin-polarised): 2.9 min (bands at 5 k-points) and 3.0 min (bands at 7 k-points) on 16 vCPUs (AMD EPYC).", "PBEsol+U single point, 2 runs (16 atoms, 12 k-points, spin-polarised): 14 to 29 s each on 4 vCPUs (Intel Xeon).", "PBEsol+U search for the lowest filling of the orbitals (16 atoms, 12 k-points, spin-polarised, light settings): 77 s on 4 vCPUs (Intel Xeon).", "r²SCAN+U single point with independent-particle optics, 2 runs (16 atoms, 180 k-points, spin-polarised): 80 s (1 k-point for the optics, 49 empty bands) and 11 min (78 empty bands, k·p interpolation between the k-points) on 16 vCPUs.", "Together these used 5.1 vCPU-hours."]}}